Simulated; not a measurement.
{"formula": "Ca2Ta2O7", "space_group": "Cmcm", "property": "effective masses", "method": {"name": "r²SCAN without spin–orbit coupling or phonons, as the bare bands' conductivity masses, averaged over each edge's carriers at 300 K", "program": "The DFT code and BoltzTraP2 26.3.1", "known_error": "We have no test on bands as narrow as its holes', whose masses depend strongly on the functional, and whose real carriers often hop as small polarons, while in our tests the electrons' masses of 12 semiconductors were 8% off HSE06's."}, "notes": ["A carrier's mass is the harmonic mean over directions.", "The distance to the next band is the least at one k-point, among the states within 0.1 eV of the edge.", "Values are capped at 50 mₑ. A heavier mass is only rough, and the interpolation's noise can make it far too light.", "Coordinates of k are in the reciprocal axes of the conventional cell.", "The remaining notes are on the crystal's structure and ground state.", "In a wide-gap oxide of Ti, V, Nb, Ta, Mo or W, the gap in r²SCAN is typically 0 to 15% below the measured edge of absorption, by our tests."], "caution": "The crystal's structure or ground state is in some doubt; see the notes after the results.", "structure": {"cell": {"a": 3.892, "b": 27.05, "c": 5.585}, "sites": [["Ca", "4c", 0, 0.2808, 0.25], ["Ca", "4c", 0, 0.5566, 0.25], ["Ta", "4c", 0, 0.1603, 0.25], ["Ta", "4c", 0, 0.9457, 0.25], ["O", "4a", 0, 0, 0], ["O", "4c", 0, 0.454, 0.25], ["O", "4c", 0, 0.6485, 0.25], ["O", "8f", 0, 0.099, 0.0142], ["O", "8f", 0, 0.2079, 0.0048]], "relaxed_in": "r²SCAN", "starting_structure": "a guess, made by putting other elements into another crystal's structure, and relaxing or resizing it with learned potentials"}, "values": {"electron_mass_mₑ": 0.76, "electron_masses_by_direction_mₑ": {"along a": 0.38, "along c": 1.4, "along b": 1.6}, "electron_density_of_states_mass_mₑ": 0.85, "effective_density_of_conduction_states_at_300_K_per_cm3": 2e+19, "conduction_bottom_at": "Γ", "distance_to_the_next_conduction_band_eV": 0.36, "hole_mass_mₑ": 3.2, "hole_masses_by_direction_mₑ": {"along c": 1.2, "along b": 15, "along a": "over 50"}, "hole_density_of_states_mass_mₑ": 7.6, "effective_density_of_valence_states_at_300_K_per_cm3": 5.2e+20, "valence_top_at": "near k = (0.35, 0, 0)", "distance_to_the_next_valence_band_eV": 0.03}, "ground_state": {"method": "r²SCAN", "program": "dft", "energy_above_hull_meV_per_atom": 36, "magnetic_order": "none"}, "notes_on_the_results": {"notes": ["Holes, whose edge lies at a point near k = (0.35, 0, 0): 1.16 mₑ along c, 14.7 along b and 62 along a, with a harmonic mean of 3.18. Their density-of-states mass, with all bands and valleys, is 7.59 mₑ. At the edge's own wavevector, the next band lies 0.24 eV lower. Among the states within 0.1 eV of the edge, that vertical distance falls to about 0.03 eV.", "The remaining notes are on the crystal's structure and ground state.", "The crystal lies 36 meV per atom above another structure of this formula, one built by analogy with a form of Ca₂Nb₂O₇, in space group P2_1.", "Another structure of this formula, a measured one (COD 1001177) in space group Fd-3m, lies 21 meV per atom below the crystal."]}, "run_times": {"this_property": ["r²SCAN single point with band energies, 5 runs (22 atoms, 40 k-points): from 14 s (bands at 62 k-points) to 21 s (bands at 320 k-points) on 16 vCPUs (AMD EPYC), summing to 86 s.", "r²SCAN single point with band energies (22 atoms, 40 k-points, bands at 1 k-point): 11 s on 4 vCPUs (AMD EPYC).", "BoltzTraP2, band interpolation and Boltzmann transport (22 atoms, 7 bands, 252 irreducible k-points): 9 s on 4 vCPUs (AMD EPYC).", "Together these used 24 vCPU-minutes."]}}